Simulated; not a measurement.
{"material": "amorphous As₄₀In₉Se₅₁", "nominal_atomic_percent": {"As": 40.0, "In": 9.0, "Se": 51.0}, "how_its_cells_were_made": "A learned potential (a NEP) cooled 6 melts of about 100 atoms (starting temperature 1200 K) at 0.7 K/ps, under 0.3 GPa, and another, PET-MAD, annealed them. VASP, in r²SCAN+rVV10 without spin, then relaxed each glass's atoms and volume at 0 K. The melts were cooled under a load, which was chosen to bring six trial glasses near their measured densities. So fast a quench leaves more disorder than a real glass has, and the composition may really crystallise or unmix.", "cell": "Number 6 of 6. One cell's values scatter about the glass's.", "atoms_in_the_cell": {"As": 41, "In": 9, "Se": 52}, "structure": {"method": "A learned potential's quench, last relaxed in r²SCAN+rVV10 by our DFT code.", "cubic_cell_side_angstrom": 14.239, "positions_angstrom": {"As": [[0.05, 4.56, 4.85], [7.58, 2.69, 11.78], [10.88, 9.95, 13.12], [13.34, 1.1, 3.93], [8.3, 13.26, 0.22], [5.77, 10.65, 12.37], [10.98, 1.74, 13.11], [0.73, 0.28, 8.04], [7.89, 7.36, 5.42], [7.93, 5.56, 2.21], [2.7, 10.82, 11.02], [7.07, 13.73, 2.4], [13.35, 8.35, 0.56], [7.22, 7.82, 3.05], [5.36, 5.12, 5.51], [7.41, 1.33, 8.31], [11.12, 3.72, 1.92], [2.1, 13.69, 3.46], [8.68, 9.58, 6.06], [4.76, 3.9, 11.87], [12.86, 9.26, 9.73], [4.78, 4.71, 14.23], [12.67, 5.81, 8.1], [1.13, 9.05, 7.2], [8.86, 1.44, 0.12], [1.21, 3.17, 10.63], [4.28, 8.65, 5.85], [4.05, 1.57, 12.35], [6.1, 2.07, 6.3], [1.69, 8.4, 3.2], [6.58, 12.1, 8.98], [3.05, 1.59, 10.1], [6.76, 11.08, 5.31], [8.33, 6.74, 0.05], [9.31, 10.31, 9.96], [0.62, 10.47, 12.47], [3.53, 0.73, 1.78], [13.49, 8.62, 2.99], [10.97, 7.67, 7.75], [2.9, 1.33, 5.03], [5.93, 7.12, 6.86]], "In": [[12.05, 10.78, 5.33], [4.36, 8.35, 0.61], [3.13, 12.08, 6.38], [11.32, 14.05, 7.14], [0.11, 0.19, 12.4], [9.33, 4.38, 8.0], [1.46, 5.99, 2.08], [10.44, 6.27, 11.11], [12.55, 12.62, 1.1]], "Se": [[8.93, 6.89, 9.07], [9.43, 1.76, 7.04], [10.06, 11.69, 0.93], [7.99, 11.69, 3.37], [0.75, 12.36, 13.98], [2.84, 6.04, 14.06], [2.1, 9.53, 1.11], [4.82, 1.76, 3.54], [12.39, 7.93, 11.71], [4.07, 8.95, 11.82], [13.47, 5.98, 0.71], [4.2, 10.19, 7.81], [13.08, 0.88, 1.54], [0.55, 12.43, 6.92], [10.91, 8.47, 0.73], [9.33, 2.16, 2.37], [13.38, 11.37, 10.73], [11.51, 13.93, 4.53], [13.31, 8.45, 6.18], [4.46, 3.63, 7.17], [4.93, 7.16, 2.94], [3.95, 0.25, 6.93], [1.73, 13.79, 10.32], [6.29, 10.12, 0.37], [12.84, 0.79, 8.97], [5.1, 13.26, 1.08], [10.15, 9.43, 4.17], [11.17, 11.56, 7.61], [0.74, 2.63, 12.93], [7.14, 9.75, 9.02], [11.06, 5.73, 6.26], [2.85, 4.88, 10.77], [0.8, 8.24, 9.49], [7.59, 4.11, 5.69], [11.56, 4.3, 9.65], [1.63, 3.71, 3.29], [8.8, 9.3, 12.14], [13.62, 11.08, 3.19], [8.6, 12.57, 10.32], [9.53, 4.99, 13.16], [10.22, 5.77, 2.88], [2.48, 7.15, 6.55], [6.11, 6.55, 13.33], [9.66, 1.7, 11.07], [12.1, 3.27, 4.15], [7.17, 3.5, 9.42], [6.2, 0.69, 11.56], [11.82, 13.78, 12.58], [3.53, 11.84, 3.87], [7.49, 12.83, 6.84], [0.07, 3.17, 6.67], [3.96, 12.34, 12.41]]}}, "density": {"method": "The volume that VASP's r²SCAN+rVV10 gave after the learned potential's quench.", "known_error": "It was about 4% under the measured density in 32 chalcogenide glasses and films.", "g_per_cm3": 4.72}, "thermal_conductivity": {"method": "Calculated by the harmonic theory of Allen and Feldman, in r²SCAN+rVV10 without spin, by our plane-wave PAW DFT code. That relaxed the cell's atoms again at its volume, to 0.003 eV/Å, and found its force constants by perturbation theory, at 300 eV and Γ. They were interpolated to 4×4×4 wavevectors, with the long-ranged forces of the Born charges. A mode's diffusivity sums its couplings to the others by the heat flux, and we gave that sum's delta function a Gaussian's standard deviation of 0.38 meV, which is four spacings of the lower half of the modes. The modes have Bose–Einstein statistics, and the structure is frozen at every temperature. Anharmonicity, the long free paths of sound waves, any electrons' heat and a film's interfaces are left out.", "known_error": "It usually reads low, and it failed its check on changes. For about 35 chalcogenide glasses and films at room temperature, it gave a median of about 0.75 of the measured value, and 0.6 to 1.15 for eight in ten. Most bulk selenides read about 0.7, as did Ge₂Sb₂Te₅, the best-measured film, while one laboratory's films and two Te-rich glasses mostly read high. It followed the changes among bulk Ge–Ga–Se glasses, but among like tellurides it did worse than assuming none. Other temperatures are unchecked, and many such glasses soften or crystallise below 600 K.", "at_300_k_w_per_m_k": 0.168, "along_x_y_and_z_at_300_k_w_per_m_k": [0.176, 0.16, 0.168], "by_temperature_w_per_m_k": {"100 K": 0.151, "150 K": 0.16, "200 K": 0.165, "250 K": 0.167, "300 K": 0.168, "400 K": 0.169, "500 K": 0.17, "600 K": 0.17}}, "dielectric_response": {"method": "Perturbation theory in r²SCAN+rVV10 by our DFT code, on one shifted k-point, with the ions' part from the harmonic modes at Γ. One soft mode can dominate that part in a cell.", "known_error": "These weren't checked against measurements, and defect levels in a quenched cell's gap can inflate them. In 99 chalcogenide cells the electronic constant was a median 6% above that of a method in VASP, and the static one 9%.", "electronic_dielectric_constant": 9.24, "static_dielectric_constant": 19.7, "mean_born_charges_e": {"As": 1.28, "In": 3.14, "Se": -1.55}}, "run_times": ["r²SCAN+rVV10 relaxation, perturbation theory with a field and Allen–Feldman sums in our DFT code (102 atoms): 1,112 s on 16 vCPUs (AMD EPYC)."]}